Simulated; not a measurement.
{"material": "amorphous Sb₃₄As₂₃Se₄₃", "family": "selector and phase-change alloys", "design": {"base": "Se", "second": "Sb", "second_percent": 34, "third": "As", "third_percent": 23, "fourth": null, "fourth_percent": 0}, "nominal_atomic_percent": {"As": 23.0, "Sb": 34.0, "Se": 43.0}, "method": "One cell of this glass, which learned potentials quenched from the melt and DFT then relaxed. One cell's values scatter about the glass's. The melts were cooled under a load, which was chosen to bring six trial glasses near their measured densities. So fast a quench leaves more disorder than a real glass has, and the composition may really crystallise or unmix. VASP then calculated the cells in r²SCAN+rVV10 at one k-point, without spin. A cell counts as relaxed if no force is over 0.15 eV/Å. A learned potential proposes how the ions follow a strain or a field, and directions in which it slides are pinned. That can leave one cell's modulus a fifth too high. The moduli are Voigt's averages, an upper bound. Neighbours are counted within 0.4 Å of the sum of their covalent radii but not across four-membered rings, and their means are over the atoms. The mean bond length averages each kind of bond's median. The formation energy is from the elements' crystals and molecules, whose runs had their own cutoff and k-meshes, with no correction. The electrons' responses are plain r²SCAN's. The spectrum is of independent electrons on a finer mesh, with the empty bands raised by HSE06's shift. Tauc's line is fitted where α is 100,000 to 400,000 per cm. The index is at 1550 nm, from that spectrum alone. The index leaves out the defects' absorption, below the Tauc gap or under 0.25 eV in r²SCAN. A nearly gapless cell's index can be a fifth from the others'.", "check_against_measurements": {"summary": "Against measurements on chalcogenide films and glasses, this method's mean error, and its root-mean-square error in a change, were: density 3% low and 4% (32 cases, and 1 with no value); Young's modulus 14% low and 20% (32 cases); index 7% high and 11% (18 cases); dielectric constant κ 4% high and 24% (8 cases, and 2 with no value); Tauc gap 22% low and 29% (27 cases). Over amorphous materials of all sorts, they were 1% high and 2% for 50 bond lengths, and 1% high and 13% for 53 coordination numbers. Between like materials the Tauc gap did no better than predicting no change. There were too few cases to judge dielectric constant κ. No formation energy or thermal conductivity was compared.", "properties": {"density": {"bar": "met", "least_change_taken_as_resolved": "10%"}, "Young's modulus": {"bar": "missed, with an error in a change of 20%, against a bar of 13% and 44% for predicting no change", "least_change_taken_as_resolved": "22%"}, "refractive index": {"bar": "missed, with an error in a change of 11%, against a bar of 3.5% and 22% for predicting no change", "least_change_taken_as_resolved": "13%"}, "mean bond length": {"bar": "missed, with an error in a change of 2.7% among films, against a bar of 2% and 22% for predicting no change", "least_change_taken_as_resolved": "4%"}, "mean coordination number": {"bar": "missed, with an error in a change of 13% (15% among films), against a bar of 10% and 69% for predicting no change", "least_change_taken_as_resolved": "17%"}}, "failed": {"Tauc gap, between like materials": "an error in a change of 29%, against a bar of 9% and 24% for predicting no change"}}, "atoms_in_the_cell": {"As": 23, "Sb": 33, "Se": 42}, "density_g_per_cm3": 5.305, "youngs_modulus_gpa": 25.024, "mean_coordination": 2.673, "mean_bond_length_angstrom": 2.627, "formation_energy_ev_per_atom": -0.067, "bulk_modulus_gpa": 18.682, "shear_modulus_gpa": 9.8, "failures": [], "structure_from_the_learned_potential": {"cubic_cell_side_angstrom": 14.102, "positions_angstrom": {"As": [[1.791, 1.681, 9.699], [1.909, 7.8, 3.059], [4.983, 12.508, 12.49], [10.656, 11.639, 11.948], [3.998, 1.808, 12.894], [3.709, 10.389, 4.339], [1.786, 6.45, 10.741], [1.653, 1.291, 3.941], [5.681, 12.441, 0.805], [2.292, 8.622, 5.354], [8.3, 2.514, 4.6], [2.152, 13.528, 10.717], [0.344, 9.864, 6.19], [6.038, 10.413, 11.647], [6.88, 3.727, 6.207], [10.345, 3.224, 5.75], [2.247, 10.136, 2.346], [8.521, 5.624, 2.077], [9.031, 3.81, 12.883], [2.87, 12.592, 5.011], [1.649, 0.851, 12.713], [4.719, 3.726, 4.927], [12.512, 8.698, 5.241]], "Sb": [[0.118, 9.901, 10.04], [7.914, 0.254, 6.005], [13.337, 7.571, 2.939], [7.332, 10.668, 3.157], [0.295, 2.927, 1.044], [11.477, 10.651, 3.64], [0.664, 6.816, 8.327], [14.005, 1.69, 5.913], [6.869, 0.525, 2.139], [0.327, 11.957, 4.494], [4.582, 7.504, 7.338], [6.832, 14.035, 11.291], [0.908, 8.471, 13.688], [12.279, 4.19, 2.666], [8.411, 7.058, 11.672], [9.147, 10.579, 6.666], [3.97, 8.627, 11.21], [3.646, 4.751, 9.841], [2.653, 12.528, 7.685], [4.356, 9.696, 0.649], [10.213, 7.495, 0.937], [0.907, 4.364, 12.221], [1.918, 3.9, 3.264], [1.583, 12.909, 0.384], [12.853, 0.331, 11.972], [5.657, 5.512, 1.86], [9.771, 0.131, 14.043], [6.188, 10.592, 8.95], [11.112, 6.36, 7.2], [12.339, 3.866, 10.599], [10.779, 8.174, 9.44], [13.944, 0.283, 2.192], [9.781, 2.796, 9.573]], "Se": [[5.902, 13.748, 4.399], [5.035, 3.036, 2.597], [3.521, 7.356, 13.897], [8.501, 11.821, 8.855], [11.903, 10.36, 8.686], [7.444, 1.493, 13.306], [9.285, 3.52, 1.182], [14.087, 5.936, 14.068], [2.758, 5.527, 7.209], [5.206, 6.029, 4.365], [9.179, 5.097, 8.577], [10.615, 1.473, 7.486], [8.581, 12.11, 13.138], [6.991, 5.122, 12.798], [13.44, 1.667, 9.518], [11.71, 2.012, 4.082], [13.192, 13.365, 6.295], [12.078, 12.406, 13.781], [3.539, 4.21, 12.862], [4.852, 1.645, 10.673], [14.074, 12.569, 10.131], [12.913, 8.841, 11.987], [5.176, 12.857, 8.218], [8.782, 8.201, 7.655], [5.959, 8.569, 2.37], [5.667, 6.388, 9.519], [9.532, 5.626, 4.169], [12.734, 9.83, 1.55], [9.251, 13.557, 2.427], [13.203, 4.755, 7.968], [9.422, 8.974, 3.291], [2.418, 1.128, 7.41], [10.574, 5.897, 12.593], [2.201, 10.322, 12.075], [3.713, 13.497, 1.748], [8.564, 8.808, 13.576], [6.764, 10.216, 5.663], [13.941, 5.025, 4.521], [3.194, 9.297, 8.609], [11.907, 2.585, 13.042], [10.626, 13.761, 10.746], [6.558, 1.785, 7.615]]}}, "structure_relaxed_by_dft": {"cubic_cell_side_angstrom": 14.154, "positions_angstrom": {"As": [[1.793, 2.016, 9.645], [2.087, 7.858, 3.109], [4.992, 12.559, 12.593], [10.518, 11.478, 11.591], [4.017, 1.866, 13.331], [3.823, 10.535, 4.335], [2.035, 6.415, 10.664], [1.535, 1.242, 3.82], [5.597, 12.508, 0.921], [2.495, 8.682, 5.379], [8.275, 2.51, 4.646], [2.392, 14.044, 10.849], [0.552, 9.9, 6.238], [6.061, 10.466, 11.722], [6.755, 3.737, 6.145], [10.335, 3.178, 5.835], [2.307, 10.208, 2.361], [8.339, 5.726, 2.075], [9.314, 4.05, 12.986], [2.872, 12.715, 5.021], [1.692, 1.038, 12.892], [4.669, 3.457, 4.716], [12.822, 8.54, 5.442]], "Sb": [[14.11, 9.507, 9.807], [7.769, 0.282, 6.091], [13.61, 7.456, 3.096], [7.676, 10.427, 2.788], [13.951, 2.876, 0.93], [11.579, 10.475, 3.93], [0.868, 7.128, 8.337], [14.006, 1.705, 5.871], [6.995, 0.508, 2.233], [0.34, 11.98, 4.515], [4.812, 7.586, 7.303], [6.853, 14.141, 11.435], [0.789, 8.613, 13.652], [12.195, 4.223, 2.831], [8.357, 7.639, 12.183], [9.217, 10.653, 6.704], [4.024, 8.532, 11.336], [4.038, 4.86, 9.698], [2.509, 12.584, 7.697], [4.35, 9.642, 0.634], [10.387, 7.465, 1.337], [0.998, 4.479, 12.258], [1.828, 3.759, 2.845], [1.519, 12.997, 0.306], [12.875, 0.037, 11.876], [5.516, 5.549, 1.742], [9.865, 14.057, 0.023], [6.123, 10.688, 9.021], [11.192, 6.296, 7.034], [12.354, 4.003, 10.556], [10.602, 8.033, 9.251], [13.842, 0.164, 2.161], [9.793, 2.882, 9.508]], "Se": [[5.709, 14.128, 4.472], [5.195, 2.937, 2.383], [3.179, 7.374, 14.103], [8.397, 12.0, 8.792], [11.859, 10.188, 8.578], [7.678, 1.399, 13.479], [9.341, 3.684, 1.243], [14.074, 5.882, 14.134], [3.427, 5.331, 7.198], [5.015, 5.824, 4.279], [9.12, 4.993, 8.219], [10.649, 1.42, 7.502], [8.549, 12.187, 12.904], [6.758, 5.919, 13.012], [13.485, 1.809, 9.562], [11.691, 1.968, 4.141], [13.274, 13.401, 6.348], [12.111, 11.963, 13.336], [3.343, 4.167, 13.526], [4.939, 1.87, 11.111], [0.374, 12.809, 10.426], [13.079, 8.186, 11.779], [5.018, 12.95, 8.363], [8.553, 8.32, 7.582], [5.858, 8.462, 2.463], [5.955, 6.676, 9.503], [9.112, 5.606, 4.268], [12.711, 9.737, 1.744], [9.296, 13.231, 2.489], [13.298, 5.025, 7.98], [9.536, 8.707, 3.712], [2.381, 1.151, 7.451], [10.54, 6.167, 12.765], [2.24, 10.278, 12.087], [3.582, 13.559, 1.793], [9.073, 9.245, 0.028], [6.993, 10.805, 5.341], [0.054, 4.929, 4.499], [3.234, 9.159, 8.758], [11.427, 2.725, 12.847], [10.874, 13.535, 10.343], [6.556, 1.893, 7.746]]}}, "run_times": ["melt and quench on a learned NEP in LAMMPS, and an anneal on PET-MAD-S 1.6, 6 runs (98 to 102 atoms): 1,102 to 1,167 s each on 4 vCPUs (AMD EPYC).", "r²SCAN+rVV10 relaxation in VASP, 6 runs (98 to 102 atoms): 431 to 1,060 s each on 16 vCPUs (AMD EPYC, Intel Xeon).", "r²SCAN response to a field in VASP, 3 runs (98 to 102 atoms): 1,779 to 3,128 s each on 16 vCPUs (AMD EPYC).", "r²SCAN+rVV10 force constants in VASP, 3 runs (98 to 102 atoms): 443 to 846 s each on 16 vCPUs (AMD EPYC).", "r²SCAN+rVV10 elastic constants in VASP, 6 runs (98 to 102 atoms): 630 to 1,368 s each on 16 vCPUs (AMD EPYC).", "HSE06 levels in VASP, 4 runs (98 to 102 atoms): 158 to 191 s each on 16 vCPUs (AMD EPYC, Intel Xeon).", "r²SCAN optical spectrum in VASP, 4 runs (98 to 102 atoms): 406 to 783 s each on 16 vCPUs (AMD EPYC).", "r²SCAN response to a field in VASP, with no result: 90 s on 16 vCPUs (Intel Xeon)."]}